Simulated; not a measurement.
{"series": "on bare Mo(110): first WL₆ dissociates at its bond to L; and in this step the fragment gives L to the face", "what_changes": "the ligand L", "about": "These values are gathered from the members' own records, and the series may have further members that aren't given here. A pair of members is compared in the methods that have both. The methods disagree on it if two put it in opposite orders, each by more than any stated margin, and it's otherwise too close to tell if one is within that margin. Signs are counted likewise. A percentage is null where the mean size is within the margin. Agreement between methods doesn't show that they're right.", "quantities": [{"quantity": "the largest rise on the whole way from the reactants to the products, any desorption included, in eV", "methods_and_checks": ["Plane-wave PAW DFT on slabs in the DFT code, with no zero-point terms. A learned potential proposed the structures, r²SCAN+rVV10 converged them, and any other method is a single point on those. This sort of step hasn't been checked against measurements. Where 17 of our saddles' energies from the gas were set against experiments, mostly for small molecules on silicon and metals, r²SCAN+rVV10 was off by 0.38 eV on average (70% of their mean size), and too low in 16. On the same structures the error was 0.30 eV (55%) in rev-vdW-DF2, 0.28 eV (51%) in RPBE. RPBE has no dispersion term, so can put a state that dispersion binds, as it does a large adsorbed molecule, far too high. The methods' agreement is therefore also counted without it."], "members": [{"member": "CO", "note": "Its own record lists a doubt. ", "r²SCAN+rVV10": 0.56, "rev-vdW-DF2": 0.49, "RPBE": 0.47}, {"member": "F", "r²SCAN+rVV10": 0.15, "rev-vdW-DF2": 0.13, "RPBE": 0.22}], "agreement": {"margin": 0.03, "all methods but RPBE": {"on_each_member's_sign": {"agree": 2, "disagree": 0}, "on_each_pair's_order": {"agree": 1, "disagree": 0}}, "all methods": {"on_each_member's_sign": {"agree": 2, "disagree": 0}, "on_each_pair's_order": {"agree": 1, "disagree": 0}}, "rev-vdW-DF2 against r²SCAN+rVV10": {"on_each_member's_sign": {"agree": 2, "disagree": 0}, "on_each_pair's_order": {"agree": 1, "disagree": 0}, "mean_difference": -0.045, "mean_absolute_difference_as_percent_of_the_mean_size": 12.7, "mean_absolute_difference_in_changes_between_members_as_percent_of_their_mean_size": 12.2}, "RPBE against r²SCAN+rVV10": {"on_each_member's_sign": {"agree": 2, "disagree": 0}, "on_each_pair's_order": {"agree": 1, "disagree": 0}, "mean_difference": -0.01, "mean_absolute_difference_as_percent_of_the_mean_size": 22.5, "mean_absolute_difference_in_changes_between_members_as_percent_of_their_mean_size": 39.0}}}, {"quantity": "the reaction energy, in eV"}]}